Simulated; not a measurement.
{"formula": "Rb2NaHoCl6", "space_group": "I4/m", "property": "refractive index and optical absorption", "method": {"name": "r²SCAN+rVV10 by independent particles, moved to HSE06's gap, without excitons, local fields, phonons or spin–orbit coupling", "program": "our DFT code", "known_error": "We have no test with 4f electrons held in the core, and in our tests on 54 other crystals with direct gaps over 1.2 eV, it missed the refractive index measured below the gap by 3% on average."}, "notes": ["The 4f electrons of Ho are held in the core, so every transition from or to them is missing, and the real crystal can absorb light below these onsets.", "The onsets rest on HSE06's gap, which is too narrow in such halides, and leave out excitons, which lower a real edge and so take back part of that error. In our tests on five, that gap lay from 1.5 eV under the measured edge of absorption to 0.3 above it.", "The remaining notes are on the crystal's structure and ground state.", "Ho is calculated as trivalent, with its 4f electrons held in the core, so their moment and levels are left out. Its PAW file is pslibrary's, regenerated with an added f projector that was set by agreement with VASP.", "The gap in r²SCAN+rVV10 is usually too narrow, but the 4f levels that are left out, above all Pr's and Tb's, can really lie inside a wide gap, and make the real one narrower still."], "values": {"refractive_index_at_long_wavelengths": 1.65, "electronic_permittivity": 2.73, "refractive_index_at_589_nm": 1.67, "refractive_index_at_589_nm_by_polarisation": {"across c": 1.67, "along c": 1.68}, "birefringence_at_long_wavelengths": 0.005, "birefringence_at_589_nm": 0.005, "abbe_number": 45, "onset_of_direct_absorption_at_1_per_μm_eV": 6.89, "onset_above_band_gap_eV": 0.1, "onset_of_direct_absorption_at_10_per_μm_eV": 7.05, "direct_absorption_at_589_nm_per_μm": 0, "efficiency_of_an_ideal_solar_cell_0.5_μm_thick_by_direct_absorption_percent": 0.0}, "structure": {"cell": {"a": 7.301, "c": 10.733}, "sites": [["Rb", "4d", 0, 0.5, 0.25], ["Na", "2a", 0, 0, 0], ["Ho", "2b", 0, 0, 0.5], ["Cl", "4e", 0, 0, 0.2564], ["Cl", "8h", 0.1972, 0.3124, 0]], "relaxed_in": "r²SCAN+rVV10", "starting_structure": "a calculated one, made by putting other elements into a structure from the Materials Project or the Crystallography Open Database and relaxing it with the learned potential PET-OMat"}, "ground_state": {"method": "r²SCAN+rVV10", "program": "our DFT code", "energy_above_hull_meV_per_atom": 0, "magnetic_order_without_4f_moments": "none"}, "notes_on_the_results": {"notes": ["Every transition is moved up by 0.85 eV, which makes the least direct gap 6.81 eV, as in HSE06. That is also its band gap, to within 0.02 eV.", "The transition across r²SCAN+rVV10's least direct gap, at Γ, is forbidden or nearly so: its Kane energy 2|p|²/m is under 0.01 eV. The first transition at that point whose mean Kane energy is 1 eV or more lies 0.21 eV higher.", "The polarisations' onsets lie close together: their spread, from where one reaches 1 per μm to where all do, is 0.07 eV.", "Up to 14 eV, the mean ε₂, smoothed by 0.1 eV, has peaks of 4.7 at 7.3 eV and 4.4 at 10.0 eV."]}, "run_times": {"this_property": ["Our DFT code, HSE06 single point with band energies (10 atoms, 16 k-points, bands at 2 k-points): 17 s on 16 vCPUs (AMD EPYC).", "Our DFT code, r²SCAN+rVV10 single point with independent-particle optics (10 atoms, 4×4×4 k-mesh, 101 bands, k·p interpolation between the k-points): 65 s on 4 vCPUs (Intel Xeon).", "Our DFT code, r²SCAN+rVV10 single point with independent-particle optics (10 atoms, 4×4×4 k-mesh, 1 k-point for the optics, 37 empty bands): 50 s on 4 vCPUs (Intel Xeon).", "Together these used 12 vCPU-minutes."]}}